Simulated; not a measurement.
{"formula": "CuAl2", "space_group": "I4/mcm", "property": "the elastic constants, and the bulk, shear and Young's moduli", "method": {"name": "small strains, starting from the crystal as relaxed in revPBE+D3", "program": "our DFT code", "run_in": "revPBE+D3", "as_run": ["Our DFT code strained the relaxed crystal, in revPBE+D3."], "in_general": "The cell is strained slightly along each independent direction, its atoms are relaxed, and the elastic constants are read from the stresses, in the ground state's own method and magnetic order. The moduli are Hill's means for a dense polycrystal at 0 K. They say how a perfect crystal gives at first, and nothing of when it yields or breaks. Our DFT code, VASP or ABINIT gives the forces and stresses, and our own scripts fit the constants to them. Outside our DFT code they also relax the atoms, and they correct VASP's stress for its cutoff."}, "notes": ["Our DFT code strained the relaxed crystal, in revPBE+D3."], "structure": {"cell": {"a": 5.923, "c": 4.765}, "sites": [["Cu", "4a", 0, 0, 0.25], ["Al", "8h", 0.1576, 0.6576, 0]], "relaxed_in": "revPBE+D3", "starting_structure": "a measured one from the Crystallography Open Database"}, "values": {"bulk_modulus_in_GPa": 118, "shear_modulus_in_GPa": 48, "Young's_modulus_in_GPa": 127}, "notes_on_the_results": {"notes": ["Elastic constants in GPa (atoms relaxed under strains of about 2%, x along a and y in the plane of a and b): C₁₁ = 201, C₁₂ = 89.6, C₁₃ = 67.0, C₃₃ = 218, C₄₄ = 33.7, C₆₆ = 53.0.", "A polycrystal, by Hill's mean: bulk modulus 118 GPa, shear modulus 48.1 GPa, Young's modulus 127 GPa, Poisson's ratio 0.32."]}, "run_times": {"this_calculation": ["Our DFT code, revPBE+D3 relaxation in a fixed cell for the elastic constants, 4 runs (6 atoms, 14×14×14 k-mesh): from 14 s (3 steps) to 38 s (5 steps) on 16 vCPUs (AMD EPYC), summing to 87 s."]}}